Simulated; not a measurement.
{"conductor": "Rh (fcc)", "grain_boundary": "asymmetric 35.4° boundary (1 -4 1)/(-11 -4 5) (Σ27)", "guest": "O", "series": ["One O atom in each repeat of the asymmetric 35.4° boundary (1 -4 1)/(-11 -4 5) (Σ27) of Rh (fcc)"], "method_of_the_energies": "Plane-wave PAW DFT in our DFT code, at 0 K, without vibrations or spin–orbit coupling. The periodic cell has 224 atoms, and two boundaries about 17 Å apart, which an inversion makes alike. r²SCAN relaxed its atoms (to 0.015 eV/Å, on a coarser mesh, and without the program's test for saddles) and its third vector. The energies are single points on a mesh of 22 k-points in the whole zone, in a single layer along the normal, with a Gaussian smearing of 0.15 eV extrapolated to none, and with the search for lower electronic states on. Those in PBEsol and RPBE are on r²SCAN's structures, scaled evenly to each method's own bulk volume. The plane waves fade out smoothly around 540 eV in r²SCAN, 510 eV in PBEsol and 510 eV in RPBE. The segregation energy is the cost of moving the guest to the boundary from the perfect crystal, so a negative one favours the boundary. In the perfect crystal the guest has the lowest of 3 forms that r²SCAN relaxed, in holes that a learned potential proposed or in an atom's place. That cell is fixed, and has 144 sites and 72 k-points. Any of the host's atoms that are gained or lost count at the bulk's energy. The clean boundary has the same cutoffs and k-points.", "method_of_the_resistance": "Landauer transmission at zero bias between two semi-infinite perfect crystals, from plane-wave PAW DFT in our DFT code, in r²SCAN, PBEsol and LAK (the meta-GGA of Lebeda, Aschebrock and Kümmel), all on one structure. The junction's potential comes from a slab of 313 atoms, with about 15 Å or more of each crystal, k-points that span 38 Å or more, a Gaussian smearing of 0.1 eV and no search for lower electronic states. Each crystal's potential comes from a bulk run of its own. The plane waves fade out smoothly around 540 eV in r²SCAN, 510 eV in PBEsol and 570 eV in LAK. The conductance per area, G, is averaged over the electrons' energies at 300 K, with the atoms at rest, and is summed over 50 inequivalent k-points in r²SCAN, on a fixed mesh of 12×8. With G₁ and G₂ the perfect crystals' ballistic conductances, the specific resistance is 1/G − (1/G₁ + 1/G₂)/2, a formula that takes the arriving electrons' directions to be randomised. 1 fΩ m² is 10⁻¹⁵ Ω m². The junction is one boundary of the periodic cell, cut midway to the next on each side, and not relaxed again. The program's second, refined self-consistent run was left out.", "structure_found_by": "The clean boundary is the lowest that r²SCAN relaxed after a search on learned potentials. The learned potential PET-MAD relaxed one O atom in each of 166 of the boundary's holes, which gave 146 unlike sites that lie within 4 Å of its plane and beside a disturbed atom. This series takes that potential's three lowest, and others spread evenly over its ranks. This one was number 75 from the lowest, and r²SCAN relaxed it, with no annealing. The guests repeat with the cell.", "tests": "For three lone O and C atoms at such boundaries in Ru and Cu, finer meshes at the boundary changed the segregation energy by at most 0.025 eV (2.5%). A finer sum over k-points, with 15 Å of each crystal in place of 11, changed the added resistance by at most 3% of itself. Thicker grains weren't tested with a guest. Without one, grains about 1.7 times as thick changed the resistance by 7% in MoSi2, by 4% in Cu and by under 2% in seven other conductors. On 15 ordered grain boundaries in 11 conductors, 25 Å of each crystal in the slab changed the resistance by at most 0.5%. As a second code, SIESTA with TBtrans repeated 21 of our smaller general boundaries and faults in PBEsol, on the same structures and by the same formula. Of those, 9 had guests, and all were drawn at random. Our DFT code's whole resistance differed from SIESTA's by a median 0.9%, and by at most 19%.", "lab_check": "We found no usable measurement of what a known amount of an impurity adds to a boundary's resistance. On elemental metals' clean boundaries this method missed its lab check, as in earlier studies, since real polycrystals resisted up to several times as much. These energies haven't been compared with measurements.", "geometry": {"chosen": "At random, from the boundaries with unlike planes on the two sides that fit a small periodic cell, are turned by over 15° and lie over 10° from a symmetric one, leaving out those near Σ3 to Σ11. It stands for a general boundary, but isn't a draw from a real film's.", "lower grain": {"plane": "(1 -4 1)", "along_x": "[1 0 -1]"}, "upper grain": {"plane": "(-11 -4 5)", "along_x": "[1 -4 -1]"}, "disorientation_deg": 35.4, "that_smallest_equivalent_rotation's_axis_from_the_boundary's_normal_deg": 18, "sigma": 27, "largest_strain_of_either_grain_in_the_plane_percent": 0.0, "r²SCAN_lattice_constants_A": [3.801, 3.801, 3.801]}, "guests_per_nm2": 1.09, "segregation_energy_eV": {"r²SCAN": -0.81, "PBEsol": -0.86, "RPBE": -0.75}, "second_code": {"about": "The segregation energy in eV, from r²SCAN single points without spin in both programs, on the same structures and the same coarser k-points. VASP's cutoff is 600 eV.", "our DFT code": -0.788, "VASP": -0.784, "difference_percent": -0.5}, "resistance": {"r²SCAN": {"specific_resistance_fOhm_m2": 0.475, "conductance_per_fOhm_m2": 1.111, "perfect_crystal's_ballistic_conductance_per_fOhm_m2": {"lower grain": 2.36, "upper grain": 2.35}, "percent_of_channels_reflected": {"lower grain": 53.0, "upper grain": 52.6}, "percent_that_must_reflect_for_want_of_a_channel_at_the_same_wavevector_of_this_cell": {"lower grain": 5.0, "upper grain": 4.0}, "change_in_the_resistance_on_every_other_k_point_percent": 0.0}, "PBEsol": {"specific_resistance_fOhm_m2": 0.484, "conductance_per_fOhm_m2": 1.096, "perfect_crystal's_ballistic_conductance_per_fOhm_m2": {"lower grain": 2.35, "upper grain": 2.33}, "percent_of_channels_reflected": {"lower grain": 53.3, "upper grain": 52.9}, "percent_that_must_reflect_for_want_of_a_channel_at_the_same_wavevector_of_this_cell": {"lower grain": 5.0, "upper grain": 4.0}, "change_in_the_resistance_on_every_other_k_point_percent": 0.1}, "LAK": {"specific_resistance_fOhm_m2": 0.463, "conductance_per_fOhm_m2": 1.132, "perfect_crystal's_ballistic_conductance_per_fOhm_m2": {"lower grain": 2.39, "upper grain": 2.37}, "percent_of_channels_reflected": {"lower grain": 52.6, "upper grain": 52.2}, "percent_that_must_reflect_for_want_of_a_channel_at_the_same_wavevector_of_this_cell": {"lower grain": 6.0, "upper grain": 5.0}, "change_in_the_resistance_on_every_other_k_point_percent": 0.4}}, "its_range_across_methods_as_percent_of_their_mean": 4.5, "resistivity_that_one_such_boundary_across_a_line_every_10_nm_would_add_uOhm_cm": {"r²SCAN": 4.75, "PBEsol": 4.84, "LAK": 4.63}, "the_clean_boundary": {"r²SCAN_energy_J_m2": 1.65, "specific_resistance_fOhm_m2": {"r²SCAN": 0.445, "PBEsol": 0.456, "LAK": 0.432}}, "added_resistance": {"fOhm_m2": {"r²SCAN": 0.03, "PBEsol": 0.029, "LAK": 0.031}, "as_percent_of_the_clean": {"r²SCAN": 6.7, "PBEsol": 6.3, "LAK": 7.1}, "agreement": "Every method has the resistance rise.", "fOhm_m2_on_every_other_k_point": {"r²SCAN": 0.027, "PBEsol": 0.027, "LAK": 0.03}}, "the_boundary": {"about": "In r²SCAN, against the perfect crystal with as many atoms. An atom is disturbed if its dozen or so nearest neighbours lie, as a root mean square, over 0.27 Å from their places on either side. Those counts, the distances and the holes are of the host's atoms alone. A guest's neighbours reach to 1.25 times its shortest bond to another element, allowing for the atoms' sizes.", "guests": [{"height_over_the_boundary's_plane_A": -1.8, "neighbours_A": [["Rh", 1.96], ["Rh", 1.97], ["Rh", 1.99], ["Rh", 2.0]], "Voronoi_volume_A3": 10.9, "Bader_charge_e": -0.88}], "the_guest_in_the_bulk": {"sort": "an added atom", "neighbours_A": [["Rh", 1.91], ["Rh", 1.91], ["Rh", 1.91], ["Rh", 1.91]], "Voronoi_volume_A3": 10.2, "Bader_charge_e": -0.87}, "farthest_that_a_host_atom_moved_A": 0.91, "with_the_guests": {"repeat's_area_A2": 91.9, "excess_volume_A3_per_A2": 0.42, "disturbed_atoms_per_nm2": 40.3, "thickness_of_their_layer_A": 6.6, "change_in_pairs_within_3.24_A_per_nm2": {"Rh–Rh": -25.0}, "shortest_distances_A": {"Rh–Rh": {"here": 2.45, "in_the_bulk": 2.69}}, "roomiest_hole's_distance_to_its_atoms_A": {"here": 2.17, "in_the_bulk": 1.9}}, "clean": {"repeat's_area_A2": 91.9, "excess_volume_A3_per_A2": 0.34, "disturbed_atoms_per_nm2": 39.2, "thickness_of_their_layer_A": 6.5, "change_in_pairs_within_3.24_A_per_nm2": {"Rh–Rh": -22.8}, "shortest_distances_A": {"Rh–Rh": {"here": 2.44, "in_the_bulk": 2.69}}, "roomiest_hole's_distance_to_its_atoms_A": {"here": 2.11, "in_the_bulk": 1.9}}}, "structure": {"repeat_in_the_plane_A": [[8.0623, 0.0, 0.0], [2.6874, 11.4019, 0.0]], "lower_crystal": {"fills_the_heights_below_A": -0.224, "vectors_A": [[-2.6874, 0.0, 0.0], [0.0, -11.4019, 0.0], [1.3437, -4.4341, 0.4479]], "atoms_A": [["Rh", 1.344, 5.701, 0.0]]}, "atoms_between_A": [["Rh", 4.018, 5.699, -0.015], ["Rh", 1.344, 5.701, 0.0], ["Rh", 6.732, 5.703, 0.015], ["Rh", 5.371, 1.274, 0.452], ["Rh", 8.068, 1.272, 0.461], ["Rh", 2.684, 1.284, 0.499], ["Rh", 6.715, 8.217, 0.845], ["Rh", 4.029, 8.22, 0.86], ["Rh", 9.397, 8.225, 0.867], ["Rh", 8.083, 3.798, 1.365], ["Rh", 2.68, 3.817, 1.38], ["Rh", 5.38, 3.817, 1.381], ["Rh", 6.725, 10.762, 1.76], ["Rh", 9.388, 10.777, 1.769], ["Rh", 4.029, 10.774, 1.781], ["Rh", 5.377, 6.324, 2.239], ["Rh", 2.682, 6.322, 2.246], ["Rh", 8.06, 6.32, 2.251], ["Rh", 6.706, 1.902, 2.702], ["Rh", 4.042, 1.898, 2.719], ["Rh", 1.357, 1.926, 2.745], ["Rh", 2.642, 8.853, 3.064], ["Rh", 5.396, 8.855, 3.075], ["Rh", 8.046, 8.846, 3.078], ["Rh", 4.011, 4.404, 3.599], ["Rh", 6.749, 4.401, 3.6], ["Rh", 1.368, 4.44, 3.658], ["Rh", 8.011, 0.026, 3.985], ["Rh", 2.738, 0.02, 4.006], ["Rh", 8.043, 11.375, 4.02], ["Rh", 3.904, 7.002, 4.437], ["Rh", 6.859, 7.011, 4.471], ["Rh", 9.427, 6.944, 4.563], ["Rh", 5.397, 2.486, 4.971], ["Rh", 8.051, 2.543, 5.004], ["Rh", 2.736, 2.563, 5.083], ["Rh", 4.015, 9.584, 5.113], ["Rh", 9.317, 9.47, 5.282], ["Rh", 6.635, 9.503, 5.472], ["O", 5.376, 6.843, 5.734], ["Rh", 5.366, 4.847, 5.786], ["Rh", 8.123, 5.078, 5.908], ["Rh", 2.677, 5.106, 6.045], ["Rh", 1.369, 0.618, 6.114], ["Rh", 6.752, 0.604, 6.264], ["Rh", 4.07, 0.631, 6.364], ["Rh", 8.087, 7.634, 6.781], ["Rh", 4.689, 8.152, 7.059], ["Rh", 2.704, 9.888, 7.255], ["Rh", 1.176, 2.975, 7.353], ["Rh", 4.111, 3.067, 7.405], ["Rh", 8.193, 10.109, 7.579], ["Rh", 6.7, 4.172, 7.801], ["Rh", 2.38, 7.291, 7.865], ["Rh", 4.608, 5.701, 7.985], ["Rh", 5.771, 10.29, 8.092], ["Rh", 6.937, 1.806, 8.468], ["Rh", 1.099, 0.462, 8.54], ["Rh", 2.43, 4.751, 8.807], ["Rh", 8.25, 6.177, 8.882], ["Rh", 6.184, 7.736, 9.032], ["Rh", 4.675, 0.793, 9.243], ["Rh", 3.821, 9.158, 9.365], ["Rh", 9.688, 10.752, 9.5], ["Rh", 2.556, 2.292, 9.627], ["Rh", 8.308, 3.713, 9.814], ["Rh", 6.044, 5.222, 10.061], ["Rh", 3.795, 6.701, 10.182], ["Rh", 9.604, 8.141, 10.249], ["Rh", 7.415, 9.687, 10.318], ["Rh", 5.171, 11.138, 10.58], ["Rh", 8.275, 1.255, 10.788], ["Rh", 6.005, 2.678, 10.828], ["Rh", 3.831, 4.163, 11.022], ["Rh", 1.564, 5.628, 11.156], ["Rh", 7.401, 7.136, 11.308], ["Rh", 5.192, 8.599, 11.5], ["Rh", 2.917, 10.075, 11.671], ["Rh", 6.044, 0.181, 11.771], ["Rh", 3.82, 1.622, 11.885], ["Rh", 1.587, 3.113, 12.069], ["Rh", 7.403, 4.589, 12.22], ["Rh", 5.164, 6.075, 12.387], ["Rh", 2.9, 7.544, 12.533], ["Rh", 8.725, 9.027, 12.621], ["Rh", 6.517, 10.51, 12.799], ["Rh", 1.578, 0.582, 12.962], ["Rh", 7.385, 2.072, 13.127], ["Rh", 5.154, 3.534, 13.244], ["Rh", 2.919, 5.016, 13.407], ["Rh", 8.739, 6.488, 13.559], ["Rh", 6.519, 7.971, 13.715], ["Rh", 4.271, 9.444, 13.861], ["Rh", 10.072, 10.932, 14.011], ["Rh", 5.153, 1.01, 14.161], ["Rh", 2.925, 2.477, 14.295], ["Rh", 8.748, 3.955, 14.456], ["Rh", 6.504, 5.435, 14.608], ["Rh", 4.255, 6.924, 14.754], ["Rh", 2.009, 8.397, 14.9], ["Rh", 7.849, 9.871, 15.06], ["Rh", 5.609, 11.344, 15.189], ["Rh", 0.673, 1.431, 15.345], ["Rh", 6.499, 2.907, 15.511], ["Rh", 4.265, 4.384, 15.647], ["Rh", 2.026, 5.858, 15.786], ["Rh", 7.85, 7.336, 15.959], ["Rh", 5.608, 8.813, 16.098], ["Rh", 3.361, 10.294, 16.232], ["Rh", 6.503, 0.375, 16.403], ["Rh", 4.261, 1.848, 16.546], ["Rh", 2.026, 3.321, 16.687], ["Rh", 7.852, 4.802, 16.842], ["Rh", 5.607, 6.282, 16.992]], "upper_crystal": {"fills_the_heights_above_A": 17.067, "vectors_A": [[8.0623, 0.0, 0.0], [2.6874, 11.4019, 0.0], [-2.2395, 1.478, 0.1493]], "atoms_A": [["Rh", 5.607, 6.282, 16.992]]}}, "run_times": ["relaxations of the guest in the boundary's holes, on the learned potential PET-MAD (224 atoms): 872 s on 32 vCPUs (AMD EPYC).", "r²SCAN relaxation of the boundary with its guest, in our DFT code (224 atoms): 213 s on 32 vCPUs (AMD EPYC).", "r²SCAN single points of the grains' perfect crystals, in our DFT code (1 atoms): 13 s on 16 vCPUs (AMD EPYC 9755).", "r²SCAN relaxation of the clean boundary, in our DFT code (222 atoms): 232 s on 32 vCPUs (Intel Xeon).", "relaxations of the guest in the perfect crystal's holes, on the learned potential PET-MAD (145 atoms): 76 s on 32 vCPUs (AMD EPYC).", "r²SCAN relaxation of the guest in the perfect crystal, in our DFT code, 3 runs (144 to 145 atoms): 12 to 27 s each on one H200.", "r²SCAN single point of the perfect supercell, in our DFT code, 2 runs (144 atoms): 12 to 71 s each on one H200.", "r²SCAN single point of the guest in the perfect crystal, in our DFT code (145 atoms): 108 s on one H200.", "PBEsol relaxation of the bulk, in our DFT code (1 atoms): 6 s on 16 vCPUs (AMD EPYC).", "PBEsol single point of the guest in the perfect crystal, in our DFT code (145 atoms): 65 s on one H200.", "PBEsol single point of the perfect supercell, in our DFT code (144 atoms): 40 s on one H200.", "RPBE relaxation of the bulk, in our DFT code (1 atoms): 6 s on 16 vCPUs (AMD EPYC).", "RPBE single point of the guest in the perfect crystal, in our DFT code (145 atoms): 72 s on one H200.", "RPBE single point of the perfect supercell, in our DFT code (144 atoms): 49 s on one H200.", "r²SCAN single point of the bicrystal with its guests, in our DFT code (224 atoms): 114 s on one H100.", "r²SCAN single points of the grains' perfect crystals, in our DFT code (1 atoms): 19 s on one H100.", "PBEsol single point of the bicrystal with its guests, in our DFT code (224 atoms): 49 s on one H100.", "PBEsol single points of the grains' perfect crystals, in our DFT code (1 atoms): 16 s on one H100.", "RPBE single point of the bicrystal with its guests, in our DFT code (224 atoms): 55 s on one H100.", "RPBE single points of the grains' perfect crystals, in our DFT code (1 atoms): 16 s on one H100.", "r²SCAN single point of the bicrystal, in our DFT code (222 atoms): 110 s on one H100.", "PBEsol single point of the bicrystal, in our DFT code (222 atoms): 60 s on one H100.", "RPBE single point of the bicrystal, in our DFT code (222 atoms): 52 s on one H100.", "r²SCAN transmission in our DFT code, 2 runs (312 to 313 atoms): 294 to 315 s each on one H100.", "PBEsol transmission in our DFT code, 2 runs (312 to 313 atoms): 257 to 263 s each on one H100.", "LAK transmission in our DFT code, 2 runs (312 to 313 atoms): 326 s each on one H100.", "r²SCAN relaxation of the boundary with its guests taken out again, in our DFT code (222 atoms): 21 s on one H100."]}